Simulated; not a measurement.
{"title": "A matched pair for the selective deposition of Ru: Ru(PhEt)(Et-chd), with no inhibitor, on Ru(0001) and on bare HfO₂", "precursor": "Ru(PhEt)(Et-chd) [(1-ethyl-1,4-cyclohexadiene)(ethylbenzene)ruthenium]", "co-reactant": "H₂ [hydrogen]", "series": ["Selective deposition: each precursor, with no inhibitor, on two surfaces. The first is bare Ru(0001), and the second is bare amorphous HfO₂", "Selective deposition: Ru(PhEt)(Et-chd) [(1-ethyl-1,4-cyclohexadiene)(ethylbenzene)ruthenium], with no inhibitor, on two surfaces. The first is bare Ru(0001), and the second is each member in turn"], "method": "Plane-wave PAW DFT, on periodic slabs. Learned potentials quenched any glass and proposed the poses and paths, and r²SCAN+rVV10 refined the lowest, so it gives the structures, bond lengths and charges. The other functionals' energies are single points on those structures, with hybrids only where the slab has a gap. A lower pose or path may exist, and only a few sorts of first reaction were searched.", "known_errors": "Such calculations failed our test of whether they predict a measured selectivity. A kinetic rule, which we fixed beforehand, turned their energies into a call of growth on one surface, on the other, or with no selectivity. It was right for 22 of 50 published cases (44%), where always saying “no selectivity” is right for 25. Of the 25 selective cases it got 6 and had 3 backwards, and it called 9 of the other 25 selective. Where all the functionals agreed it was right for 19 of 38. On 24 further cases it got 11, as does that same guess. This tests the slabs, the energies and that rule together, and says nothing of any one energy's accuracy. The simpler comparisons of rates that are given here weren't tested themselves, and neither they nor the methods' agreement should be read as a forecast of whether or where a film grows. Each surface is one small, ideal patch, which is taken to stay as it is. A rate is that of the most reactive site that was found, however scarce, so a face with few such sites can seem as reactive as one with many. Steps, grain boundaries, dirt, later reactions, the precursor's decomposition in the gas and the growth of nuclei are left out, so a ratio of first steps' rates isn't a film's selectivity. This method's transition states missed our check against measurements: r²SCAN+rVV10 put 18 of 19, mostly of small molecules on silicon and metals, lower against the gas than experiments do, and was off by 0.38 eV on average (76% of their mean size, or 3.7 decades in a rate at 250 °C), and rev-vdW-DF2 by 0.30 eV (59%). A second check judged r²SCAN+rVV10's mean errors by pass marks that we fixed beforehand. Its measurements are mostly of small molecules, and its desorptions mostly of weakly bound ones, near 200 K. The 55 free-energy barriers to desorption from metals were 22% off, mostly too high, which passes, but is no better than guessing one value for all (rev-vdW-DF2 was 30% off, mostly too low, and misses). Without Au and Ag r²SCAN+rVV10's error is 32%, which would miss. The 31 on bare oxides and graphite were 18% off, which passes (rev-vdW-DF2 was 29% off, and misses). The 20 prefactors of desorption were 1.5 decades off, mostly too high, which only just passes, but is no better than guessing one value for all. The 16 free-energy barriers to a first reaction on metals were 26% off, mostly too low, which misses (rev-vdW-DF2 was 26% off, mostly too low, and misses). The 14 free-energy barriers to a layer's decomposition on metals were 51% off, mostly too high, which misses, and is no better than guessing one value for all (rev-vdW-DF2 was 50% off, and misses). The worst was four times too high, in a perfect layer that left its fragments no free site, and 3 more layers gave no value. The 10 chances that a precursor reacts at a collision were 4.2 decades off, too high in 8, which misses, and is no better than guessing one value for all (rev-vdW-DF2 was 4.0 decades off, too high in 8, and misses). About half of those references are our estimates from the dose that saturates a face, whereas the calculation is for its best site. The 12 chances that H₂ or CH₄ reacts at a collision with a metal were 1.6 decades off, too high in 12, which passes (rev-vdW-DF2 was 1.0 decades off, too high in 10, and passes). The 43 full layers' densities were 27% off, which misses. On metals the outcome was right for 42 of 43 molecules that react on heating, and 18 of 27 that leave whole, which misses. Another 5 of its slowest cases hadn't ended. No rate was checked for a precursor of Mo, Ru or Hf, on a native oxide, or for any precursor on a layer.", "definitions": "Energies are electronic ones, in eV, with no zero-point term. A binding energy, a top and a reaction energy count from the surface and the molecule apart, and are negative where they lie lower. A reaction's top is its highest saddle, or what stands in for one, and its products may lie higher still. Its barrier is that top above the whole molecule's bound state, as it's given. No barrier was searched between that state and the gas or a path's start, so the desorption barrier is taken as the binding's size. A reaction's values are those of the site where its path was followed, and its product may lie lower at another. A table of the fastest reaction's rates takes each method's own fastest at each temperature. A star marks what is bound to the surface, and ·H a molecule or ligand that has taken up a hydrogen.", "rates": {"about": "Rates are by transition-state theory, from each named method's energies on r²SCAN+rVV10's structures, with a value for each temperature. The spread is the range of the methods' logarithms. rev-vdW-DF2 and optB88-vdW are close kin, so their agreement shows little. Gases are ideal, with their translation, rigid rotation, symmetry number and spin. Calculated vibrations are r²SCAN+rVV10's harmonic ones, of the whole molecule and of the surface's light atoms that it engages. A small imaginary one counts as real, and any under 50 cm⁻¹ is raised to that. Every site is taken to cover 0.2 nm², to match the calculated one, to ignore its neighbours and to trap each molecule that strikes it while it's empty. Desorption follows from that by detailed balance. “At once” marks a constant over kT/h, about 10¹³ s⁻¹, where this theory fails and no spread is given. A reaction's rate is how fast an unreacted site is converted for good, if that were its only reaction. A product can fall back until its by-product leaves, or until a further step uses it up, which is assumed to take a second. Only the time that a site spends unreacted is counted, so a rate can exceed that step's. An H atom that splits off an arriving molecule on a metal is assumed not to return. The rate includes the wait for a molecule, so it can't exceed the collisions, and methods that all reach that limit may still differ on the barrier. Tunnelling, other conformers and a weakly bound molecule's free gliding are left out, so the spread isn't the whole error. These are single steps on an ideal face, and not rates of growth.", "celsius": [150, 250, 350], "pressures_Pa": {"precursor": 10, "co-reactant": 100}}, "surfaces": {"Ru(0001)": {"is": "bare Ru(0001)", "work_function_eV": {"r²SCAN+rVV10": 5.15}}, "bare HfO₂": {"is": "bare amorphous HfO₂", "note": "This is one patch of 1.2 nm² of one glass, whose sites differ from each other and from other patches'.", "slab's_band_edges_from_the_vacuum_eV": {"r²SCAN+rVV10": {"highest_filled": -7.09, "lowest_empty": -2.8}, "HSE06-D3(BJ)": {"highest_filled": -7.79, "lowest_empty": -2.43}}}}, "precursor_on_the_clean_surfaces": {"Ru(0001)": {"cell": "1.01 nm², 64 atoms before the gas, 3×3 k-points and 510 eV", "doubts": ["Some of these results are doubtful; see the notes after them."], "whole_molecule": {"held_by": "4 bonds between its Ru and the face's Ru and 4 bonds between its C and the face's Ru", "shortest_distances_Å": {"its Ru to the face's Ru": 2.38, "its C to the face's Ru": 2.14}, "its_most_stretched_bond": "Ru–C, by 91%", "bader_charge_of_the_bound_molecule_e": -0.54, "binding_energy_eV": {"r²SCAN+rVV10": -3.4, "rev-vdW-DF2": -2.82, "optB88-vdW": -2.79, "spread": "0.61 eV (18%)"}, "vibrations": "calculated", "desorption": {"log10_prefactor_per_second_at_250_C": 18.6, "log10_rate_constant_per_second": {"r²SCAN+rVV10": [-23.3, -15.2, -9.8], "rev-vdW-DF2": [-16.3, -9.6, -5.1], "optB88-vdW": [-16.0, -9.3, -4.9], "spread": [7.3, 5.9, 4.9]}}}, "fastest_reaction_by_r²SCAN+rVV10_at_250_C": {"equation": "Ru(PhEt)(Et-chd) → Ru(PhEt)* + Et-chd*", "doubts": ["Some of these results are doubtful; see the notes after them."], "sort": "scission of its Ru–Et-chd bond", "lengths_at_its_top_Å": {"Ru–C, parting": 2.86}, "bader_charge_of_the_gas's_atoms_at_its_end_e": -0.43, "barrier_eV": {"r²SCAN+rVV10": 1.29, "rev-vdW-DF2": 1.16, "optB88-vdW": 0.97, "spread": "0.32 eV (25%)"}, "top_eV": {"r²SCAN+rVV10": -2.11, "rev-vdW-DF2": -1.66, "optB88-vdW": -1.82, "spread": "0.45 eV (21%)"}, "reaction_energy_eV": {"r²SCAN+rVV10": -4.92, "rev-vdW-DF2": -4.2, "optB88-vdW": -4.24, "spread": "0.72 eV (15%)"}, "vibrations": "calculated", "log10_prefactor_per_second_at_250_C": 14.5, "notes_on_the_results": {"doubts": ["Its saddle is that of one stage of the reaction, and wasn't joined to the reactants and the product, so a higher one may lie on the way.", "On its path the molecule comes near its periodic image, so the values include that contact."]}}, "log10_rate_of_the_fastest_reaction_per_site_per_second": {"r²SCAN+rVV10": [-2.0, 1.2, 3.3], "rev-vdW-DF2": [-0.3, 2.5, 3.9], "optB88-vdW": [1.9, 3.9, 4.1], "spread": [3.9, 2.7, 0.8]}, "notes_on_the_results": {"doubts": ["The bound molecule comes within 2.3 Å of its periodic image, so its energy includes that contact.", "The bound molecule has a bond far longer than in the gas (Ru–C, by 91%), so it's only loosely called whole. Its binding, and the barriers that count from it, are those of a molecule that has already opened or partly come apart."]}}, "bare HfO₂": {"cell": "1.19 nm², 93 atoms before the gas, 1×1 k-points and 540 eV", "whole_molecule": {"held_by": "2 bonds between its C and the face's Hf", "shortest_distances_Å": {"its C to the face's Hf": 2.6}, "bader_charge_of_the_bound_molecule_e": 0.12, "binding_energy_eV": {"r²SCAN+rVV10": -1.74, "rev-vdW-DF2": -1.41, "optB88-vdW": -1.72, "HSE06-D3(BJ)": -1.97, "ωB97M-V": -1.85, "spread": "0.56 eV (32%)"}, "vibrations": "calculated", "desorption": {"log10_prefactor_per_second_at_250_C": 18.6, "log10_rate_constant_per_second": {"r²SCAN+rVV10": [-0.9, 2.9, 5.4], "rev-vdW-DF2": [3.0, 6.0, 8.0], "optB88-vdW": [-0.7, 3.0, 5.5], "HSE06-D3(BJ)": [-3.7, 0.6, 3.5], "ωB97M-V": [-2.2, 1.8, 4.5], "spread": [6.7, 5.4, 4.5]}}}, "fastest_reaction_by_r²SCAN+rVV10_at_250_C": {"equation": "Ru(PhEt)(Et-chd) → Ru(PhEt)* + Et-chd", "doubts": ["Some of these results are doubtful; see the notes after them."], "sort": "loss of its Et-chd to the gas", "lengths_at_its_top_Å": {"Ru–C, parting": 3.32, "Ru–O, forming": 2.15}, "barrier_eV": {"r²SCAN+rVV10": 1.59, "rev-vdW-DF2": 1.63, "optB88-vdW": 1.46, "HSE06-D3(BJ)": 1.47, "ωB97M-V": 1.63, "spread": "0.17 eV (11%)"}, "top_eV": {"r²SCAN+rVV10": -0.16, "rev-vdW-DF2": 0.22, "optB88-vdW": -0.26, "HSE06-D3(BJ)": -0.5, "ωB97M-V": -0.22, "spread": "0.72 eV (450%)"}, "reaction_energy_with_the_by_product_in_the_gas_eV": {"r²SCAN+rVV10": -0.46, "rev-vdW-DF2": -0.24, "optB88-vdW": -0.48, "HSE06-D3(BJ)": -0.63, "ωB97M-V": -0.51, "spread": "0.39 eV (85%)"}, "desorption_barrier_of_the_by_product_eV": {"r²SCAN+rVV10": 0.92, "rev-vdW-DF2": 0.76, "optB88-vdW": 1.07, "HSE06-D3(BJ)": 1.11, "ωB97M-V": 1.01, "spread": "0.35 eV (38%)"}, "vibrations": "calculated", "log10_prefactor_per_second_at_250_C": 15.1, "notes_on_the_results": {"doubts": ["On its path the molecule comes near its periodic image, so the values include that contact."]}}, "log10_rate_of_the_fastest_reaction_per_site_per_second": {"r²SCAN+rVV10": [-3.6, -0.1, 1.1], "rev-vdW-DF2": [-4.2, -2.4, -1.9], "optB88-vdW": [-2.1, 1.1, 1.9], "HSE06-D3(BJ)": [-2.2, 1.1, 3.2], "ωB97M-V": [-4.1, -0.4, 1.5], "spread": [2.1, 3.5, 5.1]}}}, "co_reactant_on_the_clean_surface": {"Ru(0001)": {"cell": "1.01 nm², 64 atoms before the gas, 3×3 k-points and 510 eV", "doubts": ["Some of these results are doubtful; see the notes after them."], "whole_molecule": {"held_by": "2 bonds between its H and the face's Ru", "shortest_distances_Å": {"its H to the face's Ru": 1.7}, "its_most_stretched_bond": "H–H, by 28%", "bader_charge_of_the_bound_molecule_e": -0.07, "binding_energy_eV": {"r²SCAN+rVV10": -0.68, "rev-vdW-DF2": -0.51, "optB88-vdW": -0.43, "spread": "0.25 eV (37%)"}, "vibrations": "calculated", "desorption": {"log10_prefactor_per_second_at_250_C": 14.7, "log10_rate_constant_per_second": {"r²SCAN+rVV10": [7.1, 8.5, 9.5], "rev-vdW-DF2": [9.1, 10.2, 10.9], "optB88-vdW": [10.1, 11.0, 11.6], "spread": [3.0, 2.5, 2.1]}}}, "fastest_reaction_by_r²SCAN+rVV10_at_250_C": {"equation": "H₂ → H* + H*", "doubts": ["Some of these results are doubtful; see the notes after them."], "sort": "scission of its H–H bond", "lengths_at_its_top_Å": {"H–H, parting": 1.17}, "bader_charge_of_the_gas's_atoms_at_its_end_e": -0.56, "barrier_eV": {"r²SCAN+rVV10": 0.02, "rev-vdW-DF2": 0.03, "optB88-vdW": 0.04, "spread": "0.02 eV"}, "top_eV": {"r²SCAN+rVV10": -0.66, "rev-vdW-DF2": -0.48, "optB88-vdW": -0.38, "spread": "0.28 eV (42%)"}, "reaction_energy_eV": {"r²SCAN+rVV10": -1.38, "rev-vdW-DF2": -1.17, "optB88-vdW": -1.04, "spread": "0.34 eV (25%)"}, "vibrations": "calculated", "notes_on_the_results": {"doubts": ["By r²SCAN+rVV10 at 250 °C its H could return within a second, so its rate holds only if that H is carried off."]}}, "log10_rate_of_the_fastest_reaction_per_site_per_second": {"r²SCAN+rVV10": [6.3, 6.2, 6.2], "rev-vdW-DF2": [6.3, 6.2, 6.2], "optB88-vdW": [6.3, 6.2, 6.2], "spread": [0.0, 0.0, 0.0]}, "notes_on_the_results": {"doubts": ["The bound molecule has a bond far longer than in the gas (H–H, by 28%), so it's only loosely called whole."]}}}, "comparison": {"about": "These are calculated steps on ideal slabs, and no forecast of whether or where a film grows, even where the methods agree. A rule that we built on such steps called 22 of 50 published cases of selective deposition rightly (44%), where always saying “no selectivity” gets 25. What follows comes from the same states as the rates above. The precursor's uptake is how often an empty site gains it for at least a second. Where the bound molecule stays that long, every collision is assumed to count, less any that a calculated saddle before that state turns back. Otherwise it's the collisions times the chance of its likeliest reaction that leaves its central atom there. It has a range where a product can fall back or carry that atom off, or where the whole molecule, if it ignored its neighbours, would fill most sites but leaves within a second, as the further step that uses that state up takes a second or no time. Where r²SCAN+rVV10 has a by-product leave within that second, its calculated exit is the further step, and gives no range.", "log10_of_the_precursor's_uptake_on_Ru(0001)_over_that_on_bare HfO₂": {"r²SCAN+rVV10": [0.0, "0.0 to 2.9", 3.0], "rev-vdW-DF2": ["0.0 to 7.2", 6.5, 6.0], "optB88-vdW": [0.0, "0.0 to 1.9", 2.1], "spread": [7.2, 6.5, 3.9]}, "at_250_C": "By r²SCAN+rVV10, on Ru(0001) the precursor binds by 3.4 eV and stays, and is assumed to be taken up at every collision, which is an upper limit, as any barrier on its way in is left out. On Ru(0001) its bound state already has a bond far longer than in the gas, and so is partly reacted. On bare HfO₂ the precursor is taken up by reacting (Ru(PhEt)(Et-chd) → Ru(PhEt)* + Et-chd), at about 10^1 s⁻¹, or at about 10^4 s⁻¹ if the whole molecule, which fills most sites but leaves within a second, is used up at once. On bare HfO₂ that uptake is an empty site's, but most sites hold the whole molecule, and so react at about 10^0 s⁻¹. On bare HfO₂ that reaction may have an easier way than the one that is given, so the rate may be too low. Its calculated uptake is left undecided between the two by r²SCAN+rVV10 and optB88-vdW, but at least tenfold faster on Ru(0001) by rev-vdW-DF2. It's over 1 s⁻¹ on both by r²SCAN+rVV10 and optB88-vdW."}}